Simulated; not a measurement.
{"formula": "La3Co2In3", "space_group": "C2/m", "property": "orbital make-up of the electronic states", "method": {"name": "r²SCAN, with Löwdin's projections of the states", "program": "our DFT code", "known_error": "In our tests on 61 crystals, our DFT code and VASP agreed within 0.05 eV on a centre and 1 point on a share nine times in ten, but another choice of orbitals often changes a share by 10 to 60% of itself, and typically moves a centre by 0.1 eV, or by 0.3 for an early metal's d and 0.7 for a metal's p."}, "notes": ["Our DFT code projects the states on free atoms' orbitals, made orthogonal by Löwdin's method, and our own script averages over energy, so counts and shares are approximate.", "A shell's centre is the mean energy of the middle 80% of its filled states, over all its element's atoms, and its marks are the means around their 10% and 90% points. Its count includes its share of the bonds, so a formally empty shell has one too.", "Energies are from the Fermi level, and states are counted down to −12 eV, or −17 for La 5d, In 5s and In 5p. A shell may have gaps between its marks, so its centre is a mean and needn't be a level. Weight in a distant band can pull a mark far out, and the centre too.", "Densities of states are of both spins, and are converged to about 5%, except beside narrow peaks and in dips. Those at the Fermi level are averaged over about 0.1 eV, so beside a steep edge they take in its tail.", "The rest of the states lies in shells that aren't named, such as most elements' outer s, or in no orbital, as between the atoms. Most metals' empty p shells aren't projected on, so their neighbours' counts and shares take in part of that weight.", "The d shell of La is wide enough to take in part of the neighbours' states, so its weight in the filled states and at the Fermi level can be too high.", "The f shell of La is empty in the free atom, so its count is mixed in from other states, and its weight in the filled states and at the Fermi level depends much on the projection.", "These states are calculated without spin–orbit coupling, which would split In 5p.", "The remaining notes are on the crystal's structure and ground state.", "r²SCAN puts the magnetic metals Cr, Fe and Co too low in energy beside many of their compounds, so one that has been made can seem unstable, most of all where that element is among its competing phases."], "values": {"filled_shells": {"La 5d": {"electrons_per_atom": 2.3, "centre_eV": -2.09, "lower_mark_eV": -5.4, "upper_mark_eV": -0.5}, "La 4f": {"electrons_per_atom": 0.2, "centre_eV": -1.28, "lower_mark_eV": -2.8, "upper_mark_eV": -0.4}, "Co 3d": {"electrons_per_atom": 8.0, "centre_eV": -1.54, "lower_mark_eV": -2.4, "upper_mark_eV": -0.7}, "In 5s": {"electrons_per_atom": 1.2, "centre_eV": -5.68, "lower_mark_eV": -6.9, "upper_mark_eV": -3.0}, "In 5p": {"electrons_per_atom": 2.1, "centre_eV": -1.96, "lower_mark_eV": -4.7, "upper_mark_eV": -0.5}}, "states_at_the_fermi_level_per_eV_per_atom": 0.51, "mean_states_per_eV_per_atom_in_ranges_from_the_fermi_level": {"−1.5 to 0 eV": 1.13, "−0.3 to 0 eV": 0.48, "0 to 0.3 eV": 0.55, "0 to 1.5 eV": 0.71}, "shares_at_the_fermi_level_percent": {"La 5d": 34, "Co 3d": 30, "In 5p": 22, "La 4f": 5, "In 5s": 2, "the rest": 8}, "states_at_the_fermi_level_per_eV_per_atom_of_its_element": {"La 5d": 0.46, "La 4f": 0.062, "Co 3d": 0.61, "In 5s": 0.026, "In 5p": 0.3}}, "structure": {"cell": {"a": 16.64, "b": 4.766, "c": 4.961, "beta": 97.6}, "sites": [["La", "2a", 0, 0, 0], ["La", "4i", 0.1693, 0, 0.5674], ["Co", "4i", 0.2082, 0, 0.086], ["In", "2d", 0, 0.5, 0.5], ["In", "4i", 0.3586, 0, 0.9566]], "relaxed_in": "r²SCAN", "starting_structure": "a calculated one from the Open Quantum Materials Database"}, "ground_state": {"method": "r²SCAN", "program": "our DFT code", "energy_above_hull_meV_per_atom": 91, "magnetic_order": "none"}, "notes_on_the_results": {"notes": ["Within 1.5 eV of the Fermi level the density of states, per eV and atom and averaged over about 0.1 eV, is highest (1.95) at the lower end of that range. Within 1.5 eV of the Fermi level it is lowest (0.46) at −0.15 eV."]}, "run_times": {"this_property": ["Our DFT code, r²SCAN single point with density of states (8 atoms, 448 k-points, 14×14×14 k-mesh for the density of states): 58 s on 16 vCPUs (AMD EPYC)."]}}